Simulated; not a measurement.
{"formula": "NiNCl2", "space_group": "C2/m", "property": "refractive index and optical absorption", "method": {"name": "r²SCAN+U+rVV10 by independent particles, moved to HSE06's gap, without excitons, local fields, phonons or spin–orbit coupling", "program": "dft", "known_error": "We have no test on magnets, and in our tests on 54 other crystals with direct gaps over 1.2 eV, it missed the refractive index measured below the gap by 3% on average."}, "notes": ["In a magnet one shift for all transitions is crude, and those within an ion's own shell, which colour many such crystals, are missing. Local fields would lower the index and the absorption most for light polarised perpendicular to its layers. In our tests on four layered semiconductors, that index less the one within the layers was 0.2 to 0.6 too high, so a large birefringence may be half the real one, and a small one many times too small or of the wrong sign.", "The onsets share the error of HSE06's gap. In our tests on 44 magnetic insulators of 3d metals, HSE06 missed the measured gap, mostly an edge of absorption, by 0.7 eV on average, and was usually too wide.", "Coordinates of k are in the reciprocal axes of the conventional cell.", "The remaining notes are on the crystal's structure and ground state.", "In our tests on five chlorides and bromides, the gap in r²SCAN with a U was up to 1.5 eV too narrow.", "r²SCAN+U+rVV10 can choose the wrong magnetic order, or give one to a crystal that really has none."], "caution": "The crystal's structure or ground state is in some doubt; see the notes after the results.", "structure": {"cell": {"a": 17.539, "b": 3.471, "c": 5.989, "beta": 87.88}, "sites": [["Ni", "4i", 0.2503, 0, 0.2491], ["N", "4i", 0.0014, 0, 0.4086], ["Cl", "4i", 0.1736, 0, 0.9252], ["Cl", "4i", 0.3256, 0, 0.5758]], "relaxed_in": "r²SCAN+U+rVV10 (U = 2.4 eV on Ni)", "starting_structure": "a calculated one from the Alexandria database"}, "values": {"refractive_index_at_long_wavelengths": 1.72, "electronic_permittivity": 2.95, "refractive_index_at_589_nm": 1.75, "refractive_index_at_589_nm_by_polarisation": {"along a": 1.68, "along b": 1.76, "along c": 1.8}, "birefringence_at_long_wavelengths": 0.11, "birefringence_at_589_nm": 0.119, "abbe_number": 32, "onset_of_direct_absorption_at_1_per_μm_eV": 4.94, "onset_above_band_gap_eV": 0.72, "onset_of_direct_absorption_at_10_per_μm_eV": 4.96, "direct_absorption_at_589_nm_per_μm": 0, "efficiency_of_an_ideal_solar_cell_0.5_μm_thick_by_direct_absorption_percent": 0.0}, "ground_state": {"method": "r²SCAN+U+rVV10", "program": "dft", "energy_above_hull_meV_per_atom": 8, "magnetic_order": "ferromagnetic", "kind_of_order_is_decided_in_this_method": false}, "notes_on_the_results": {"notes": ["Every transition is moved up by 0.97 eV, which makes the least direct gap 4.94 eV, as in HSE06. The band gap in HSE06 is 4.22 eV, and without a phonon or the flip of a spin nothing is absorbed between the two.", "The transition across r²SCAN+U+rVV10's least direct gap, at a point near k = (0.84, 0.14, −0.14), is weak: its Kane energy 2|p|²/m is 0.55 eV, as a mean over polarisations. The first transition at that point whose mean Kane energy is 1 eV or more lies 0.19 eV higher. But absorption is strong just above that gap, so the transition across the least direct gap doesn't describe the edge.", "The polarisations' onsets lie close together: their spread, from where one reaches 1 per μm to where all do, is 0.07 eV.", "Up to 12 eV, the mean ε₂, smoothed by 0.1 eV, has 6 peaks, of which the lowest in energy and the most prominent are 3.4 at 5.2 eV, 1.3 at 6.4 eV, 5.2 at 9.6 eV and 6.0 at 11.3 eV.", "The remaining notes are on the crystal's structure and ground state.", "The magnetic order is undecided, since the lowest states are too close to rank with confidence."]}, "run_times": {"this_property": ["HSE06 single point with band energies (8 atoms, 36 k-points, bands at 9 k-points, spin-polarised): 20 s on 16 vCPUs (Intel Xeon).", "r²SCAN+U+rVV10 single point with independent-particle optics (8 atoms, 240 k-points, 120-point k-mesh for the optics, 84 bands, k·p interpolation between the k-points, spin-polarised): 63 s on 16 vCPUs (Intel Xeon).", "r²SCAN+U+rVV10 single point with independent-particle optics (8 atoms, 240 k-points, 1 k-point for the optics, 28 empty bands, spin-polarised): 34 s on 16 vCPUs (Intel Xeon).", "Together these used 31 vCPU-minutes."]}}